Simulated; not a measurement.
{"formula": "RbBe2InF8", "space_group": "C2/m", "property": "orbital make-up of the electronic states", "method": {"name": "r²SCAN, with Löwdin's projections of the states", "program": "our DFT code", "known_error": "In our tests on 61 crystals, our DFT code and VASP agreed within 0.05 eV on a centre and 1 point on a share nine times in ten, but another choice of orbitals often changes a share by 10 to 60% of itself, and typically moves a centre by 0.1 eV, or by 0.3 for an early metal's d and 0.7 for a metal's p."}, "notes": ["Our DFT code projects the states on free atoms' orbitals, made orthogonal by Löwdin's method, and our own script averages over energy, so counts and shares are approximate.", "A shell's centre is the mean energy of the middle 80% of its filled states, over all its element's atoms, and its marks are the means around their 10% and 90% points. Its count includes its share of the bonds, so a formally empty shell has one too.", "What a shell has below the lowest energy that is counted, as in the 2s bands of N, O and F, is left out, so its count can be short.", "Energies are from the valence-band top, and states are counted down to −12 eV, or −17 for Rb 4p and In 5s. A shell may have gaps between its marks, so its centre is a mean and needn't be a level. Weight in a distant band can pull a mark far out, and the centre too.", "The shares of the highest filled and the lowest empty state are means over any states that are degenerate with them. Those within 0.3 eV can differ, since a flatter band nearby can outweigh that state.", "The rest of the states lies in shells that aren't named, such as most elements' outer s, or in no orbital, as between the atoms. At the lowest empty state it is so large that the named shells are a poor description. Most metals' empty p shells aren't projected on, so their neighbours' counts and shares take in part of that weight.", "These states are calculated without spin–orbit coupling, which would split In 5p and Rb 4p.", "The remaining notes are on the crystal's structure and ground state.", "The gap of a halide in r²SCAN is typically 25 to 35% too narrow, by our tests."], "structure": {"cell": {"a": 8.226, "b": 5.376, "c": 8.251, "beta": 95.32}, "sites": [["Rb", "2a", 0, 0, 0], ["Be", "4i", 0.3781, 0, 0.7068], ["In", "2c", 0, 0, 0.5], ["F", "4i", 0.2502, 0, 0.5525], ["F", "4i", 0.3123, 0, 0.8675], ["F", "8j", 0.0127, 0.263, 0.3165]], "relaxed_in": "r²SCAN", "starting_structure": "a calculated one from the Alexandria database"}, "values": {"filled_shells": {"Rb 4p": {"electrons_per_atom": 6.0, "centre_eV": -6.28, "lower_mark_eV": -6.4, "upper_mark_eV": -6.1}, "In 5s": {"electrons_per_atom": 0.4, "centre_eV": -5.31, "lower_mark_eV": -5.5, "upper_mark_eV": -3.8}, "In 5p": {"electrons_per_atom": 0.5, "centre_eV": -3.58, "lower_mark_eV": -4.5, "upper_mark_eV": -1.9}, "F 2p": {"electrons_per_atom": 5.6, "centre_eV": -1.89, "lower_mark_eV": -4.2, "upper_mark_eV": -0.2}}, "shares_within_0.3_eV_of_the_valence_band_top_percent": {"F 2p": 97, "the rest": 2}, "shares_within_0.3_eV_of_the_conduction_band_bottom_percent": {"In 5s": 48, "F 2p": 13, "In 5p": 1, "the rest": 38}, "shares_of_the_highest_filled_state_percent": {"F 2p": 98, "the rest": 2}, "shares_of_the_lowest_empty_state_percent": {"In 5s": 45, "F 2p": 11, "the rest": 44}}, "ground_state": {"method": "r²SCAN", "program": "our DFT code", "energy_above_hull_meV_per_atom": 19, "magnetic_order": "none"}, "notes_on_the_results": {"notes": ["The highest energy at which Rb 4p holds most of the states is −6.17 eV, and the next band begins 0.50 eV above that."]}, "run_times": {"this_property": ["Our DFT code, r²SCAN single point with density of states (12 atoms, 108 k-points, 1,183-point k-mesh for the density of states): 19 s on 16 vCPUs (AMD EPYC)."]}}